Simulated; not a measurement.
{"formula": "SrMg2Ag2Sn2", "space_group": "R-3m", "property": "plasma frequency and Fermi velocity", "method": {"name": "r²SCAN", "program": "The DFT code and BoltzTraP2 26.3.1", "known_error": "In our tests on 28 metals, its plasma frequencies missed the measured ones by 13% in the median and were mostly too high, most of all in the magnets Fe and FeSn, at 1.7 and 2.6 times the measured."}, "notes": ["BoltzTraP2 interpolated the bands from 1008 irreducible k-points. The sums over the Fermi surface are at 300 K, without spin–orbit coupling. The plasma frequency is Drude's, unscreened. All electrons are taken to have one mean free path λ, which isn't calculated. Correlations that make electrons heavier are left out."], "values": {"plasma_frequency_eV": 3.89, "rms_fermi_velocity_1e5_m_per_s": 7.73, "resistivity_times_mean_free_path_1e-16_ohm_m2": 25.9, "lowest_plasma_frequency_eV": 3.15, "highest_plasma_frequency_eV": 4.21, "resistivity_times_mean_free_path_along_best_axis_1e-16_ohm_m2": 22.4, "resistivity_times_mean_free_path_along_worst_axis_1e-16_ohm_m2": 38.0}, "structure": {"cell": {"a": 4.727, "c": 26.407}, "sites": [["Sr", "3a", 0, 0, 0], ["Mg", "6c", 0, 0, 0.1379], ["Ag", "6c", 0, 0, 0.4398], ["Sn", "6c", 0, 0, 0.2525]], "relaxed_in": "r²SCAN", "starting_structure": "a calculated one from the Alexandria database"}, "ground_state": {"method": "r²SCAN", "program": "dft", "energy_above_hull_meV_per_atom": 8, "magnetic_order": "none"}, "notes_on_the_results": {"notes": ["The plasma frequency is 4.21 eV in the ab plane and 3.15 along c, with a root mean square of 3.89. On their own k-mesh, these sums have 0.24 states per eV and atom at the Fermi level.", "The resistivity times λ is 22.4 × 10⁻¹⁶ Ω m² in the ab plane and 38.0 along c, with a harmonic mean of 25.9."]}, "run_times": {"this_property": ["r²SCAN single point with band energies, 2 runs (7 atoms, 338 k-points): 13 s (bands at 58 k-points) and 19 s (bands at 144 k-points) on 4 vCPUs (AMD EPYC).", "r²SCAN single point with band energies, 5 runs (7 atoms, 338 k-points): from 13 s (bands at 320 k-points) to 17 s (bands at 1,008 k-points) on 16 vCPUs (AMD EPYC), summing to 75 s.", "BoltzTraP2, band interpolation and Boltzmann transport, 4 runs (7 atoms, 5 bands): from 8 s (58 irreducible k-points) to 12 s (1,008 irreducible k-points) on 4 vCPUs (Intel Xeon), summing to 37 s.", "Together these used 25 vCPU-minutes."]}}